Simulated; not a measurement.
{"title": "The residual resistivity of amorphous HfSi", "composition, at.%": {"Hf": 50.0, "Si": 50.0}, "the perfect crystal": "HfSi (FeB type), Pnma (62)", "series": ["The residual resistivity of amorphous Hf–Si", "The residual resistivity of HfSi (FeB type) as it loses its order", "The residual resistivity of amorphous silicides"], "method": "The Kubo–Greenwood formula, summed by our own script on the levels and velocities of plane-wave PAW DFT in VASP 6.6.1, in r²SCAN, PBEsol and LDA, all on structures that PBEsol relaxed at 400 eV on 2×2×2 k-points. Each method has one self-consistent run on each cell, on 8 other inequivalent k-points, at 400 eV, with a Gaussian smearing of 0.1 eV and the PBE PAW datasets Si and Hf_pv. The runs have no spin, and no moments were tried. A periodic cell conducts perfectly by itself, so each one's conductivity, as a mean over directions, was summed with an added scattering rate η of 0.1 to 0.5 eV (a Lorentzian's half width), and fitted to 1/(ρ + aη) + cη. The result is the cells' mean ρ, and the extrapolation is our own. The atoms are at rest, so it leaves out phonons, as well as grain boundaries, surfaces, spin–orbit coupling and localisation beyond the cell.", "structures found by": "Three glasses of 140 atoms in a cube were quenched on the learned potential PET-MAD-XS, which has no spin, with every mass set to 40 u. Each random packing was held at 4200 K for 4 ps, cooled to 1260 K at a fixed volume, in 20 ps, and then further at zero pressure. The learned potential PET-MAD relaxed its atoms, and PBEsol then relaxed those and its volume. That is a far faster quench than any real one, and a deposited film may be less dense, differently ordered, partly crystalline or of several phases.", "our tests": "We haven't tested the size of the glass's cell, or the speed of its quench.", "lab check": "This method missed its lab check on glasses. r²SCAN (or PBEsol, for one with moments) was off by a factor of 1.5 on average, where our limit for passing is 1.35, against the measured resistivities of 14 amorphous alloys of transition metals with Si, Al or N. It was too low for 12 of them, and sevenfold too low for the richest in Si. It also put two of Ti with Si in the wrong order, among three pairs that differ only in composition. All were of two elements, only one had N, and none had Cu, Ru, Rh, Ir, B, C, O or two transition metals.", "results": {"r²SCAN": {"the residual resistivity, in µΩ·cm": 198, "the same from each cell alone, µΩ·cm": [190, 195, 210], "the same from η of 0.2 to 0.6 eV, µΩ·cm": 198, "states at the Fermi level, per eV and atom": 0.46, "the perfect crystal's states there": 0.18, "energy over the perfect crystal, eV per atom": 0.356}, "PBEsol": {"the residual resistivity, in µΩ·cm": 194, "the same from each cell alone, µΩ·cm": [187, 191, 204], "the same from η of 0.2 to 0.6 eV, µΩ·cm": 193, "states at the Fermi level, per eV and atom": 0.5, "the perfect crystal's states there": 0.21, "energy over the perfect crystal, eV per atom": 0.338}, "LDA": {"the residual resistivity, in µΩ·cm": 195, "the same from each cell alone, µΩ·cm": [187, 192, 205], "the same from η of 0.2 to 0.6 eV, µΩ·cm": 193, "states at the Fermi level, per eV and atom": 0.5, "the perfect crystal's states there": 0.21, "energy over the perfect crystal, eV per atom": 0.344}}, "the methods' range, as % of their mean": 2, "each element's rough share of the states at the Fermi level within the atoms' spheres, in r²SCAN, %": {"Hf": 86, "Si": 14}, "the relaxed cells, in PBEsol": {"density, g/cm³": 9.82, "the perfect crystal's density, g/cm³": 10.3, "swelling over the perfect crystal with as many atoms, % by volume (unsure by 0.5 points or more)": 4.7, "shortest and typical distance from an atom of the first element to the nearest of the second, Å": {"Hf–Hf": [2.76, 3.04], "Hf–Si": [2.49, 2.64], "Si–Si": [2.24, 2.46]}}, "the first cell": {"vectors, Å": [[13.465, 0.0, 0.0], [0.0, 13.465, 0.0], [0.0, 0.0, 13.465]], "atoms, Å": [["Si", 13.08, 3.28, 12.64], ["Si", 1.25, 8.14, 7.62], ["Si", 7.49, 6.02, 7.55], ["Si", 7.73, 13.14, 10.8], ["Si", 6.68, 7.24, 13.05], ["Si", 7.27, 9.5, 4.36], ["Si", 2.6, 7.63, 5.39], ["Si", 3.67, 11.18, 3.65], ["Si", 10.38, 6.53, 11.44], ["Si", 0.29, 1.64, 4.67], ["Si", 6.83, 4.83, 11.83], ["Si", 1.31, 11.47, 3.41], ["Si", 6.46, 9.51, 0.62], ["Si", 4.56, 8.85, 6.96], ["Si", 9.89, 8.9, 10.44], ["Si", 10.39, 4.19, 1.79], ["Si", 5.68, 6.34, 3.34], ["Si", 3.71, 3.7, 6.44], ["Si", 5.19, 13.13, 3.77], ["Si", 2.84, 1.0, 12.51], ["Si", 1.62, 1.47, 2.54], ["Si", 4.02, 3.52, 1.85], ["Si", 12.63, 7.67, 1.43], ["Si", 4.9, 11.6, 10.11], ["Si", 3.61, 5.46, 0.31], ["Si", 1.47, 12.55, 7.43], ["Si", 5.07, 11.57, 0.16], ["Si", 8.14, 12.88, 2.03], ["Si", 7.32, 6.94, 4.97], ["Si", 10.98, 12.4, 6.79], ["Si", 11.16, 2.24, 0.36], ["Si", 12.01, 5.43, 7.83], ["Si", 10.17, 8.12, 1.59], ["Si", 0.49, 9.58, 0.47], ["Si", 1.21, 11.91, 0.92], ["Si", 12.06, 10.39, 10.13], ["Si", 0.1, 9.95, 5.02], ["Si", 3.99, 1.68, 3.35], ["Si", 3.8, 12.86, 7.09], ["Si", 5.62, 5.86, 9.06], ["Si", 8.33, 3.32, 1.0], ["Si", 0.84, 0.02, 11.22], ["Si", 10.39, 10.9, 0.31], ["Si", 9.56, 1.29, 10.52], ["Si", 8.94, 10.65, 5.63], ["Si", 3.92, 1.81, 7.95], ["Si", 11.82, 8.93, 3.45], ["Si", 11.12, 13.2, 0.18], ["Si", 7.42, 4.27, 5.79], ["Si", 12.74, 2.27, 9.13], ["Si", 13.1, 6.7, 11.62], ["Si", 3.12, 8.78, 12.24], ["Si", 0.74, 4.12, 8.65], ["Si", 8.13, 4.58, 9.49], ["Si", 12.29, 1.45, 6.95], ["Si", 6.65, 2.44, 13.04], ["Si", 10.57, 12.69, 4.07], ["Si", 0.57, 5.92, 4.42], ["Si", 3.57, 7.05, 8.37], ["Si", 12.34, 0.5, 2.94], ["Si", 4.65, 2.04, 10.09], ["Si", 2.28, 4.93, 11.81], ["Si", 0.51, 5.56, 2.08], ["Si", 11.35, 10.15, 5.77], ["Si", 5.63, 8.62, 9.28], ["Si", 7.5, 11.39, 7.41], ["Si", 7.74, 1.6, 6.94], ["Si", 7.62, 2.2, 4.38], ["Si", 10.65, 3.67, 4.16], ["Si", 1.05, 11.4, 9.99], ["Hf", 13.3, 10.35, 7.72], ["Hf", 5.5, 9.57, 11.73], ["Hf", 2.94, 13.4, 9.62], ["Hf", 2.53, 13.45, 4.77], ["Hf", 7.56, 7.2, 10.49], ["Hf", 6.13, 4.97, 1.07], ["Hf", 7.66, 10.54, 9.95], ["Hf", 7.21, 2.32, 10.43], ["Hf", 7.81, 13.01, 4.81], ["Hf", 10.22, 3.04, 8.46], ["Hf", 1.51, 7.06, 0.04], ["Hf", 1.49, 6.5, 9.84], ["Hf", 0.3, 0.81, 0.33], ["Hf", 5.41, 11.28, 5.73], ["Hf", 12.41, 7.55, 6.0], ["Hf", 12.0, 5.43, 0.16], ["Hf", 8.24, 4.76, 3.34], ["Hf", 3.44, 4.37, 9.2], ["Hf", 4.51, 6.58, 11.36], ["Hf", 3.08, 10.07, 1.24], ["Hf", 9.71, 1.55, 2.64], ["Hf", 12.75, 3.08, 2.47], ["Hf", 4.36, 3.31, 12.38], ["Hf", 1.4, 2.57, 10.79], ["Hf", 1.13, 8.46, 3.11], ["Hf", 1.45, 1.92, 7.17], ["Hf", 5.35, 3.84, 4.17], ["Hf", 4.56, 7.72, 1.12], ["Hf", 10.11, 11.91, 11.21], ["Hf", 8.81, 0.99, 13.12], ["Hf", 12.29, 7.81, 9.31], ["Hf", 11.48, 6.13, 3.32], ["Hf", 12.87, 11.6, 12.41], ["Hf", 9.81, 6.54, 8.76], ["Hf", 12.68, 13.07, 8.93], ["Hf", 13.14, 12.61, 5.39], ["Hf", 7.72, 11.69, 13.17], ["Hf", 9.84, 5.45, 6.03], ["Hf", 7.61, 7.82, 2.28], ["Hf", 3.07, 5.99, 3.02], ["Hf", 9.55, 3.78, 11.81], ["Hf", 8.97, 5.97, 0.31], ["Hf", 11.89, 1.19, 11.44], ["Hf", 2.8, 11.59, 12.06], ["Hf", 5.4, 0.19, 12.03], ["Hf", 1.72, 3.57, 0.69], ["Hf", 4.93, 6.17, 6.2], ["Hf", 10.12, 10.14, 8.1], ["Hf", 3.08, 9.6, 9.31], ["Hf", 6.15, 11.1, 2.59], ["Hf", 8.75, 8.96, 12.84], ["Hf", 9.66, 8.19, 4.8], ["Hf", 4.69, 8.71, 4.16], ["Hf", 9.14, 13.32, 8.39], ["Hf", 12.17, 4.56, 10.41], ["Hf", 6.01, 0.04, 8.49], ["Hf", 3.45, 13.22, 1.5], ["Hf", 0.75, 9.11, 11.16], ["Hf", 6.39, 1.52, 2.1], ["Hf", 12.33, 11.38, 2.24], ["Hf", 12.71, 3.91, 5.79], ["Hf", 6.06, 3.48, 7.87], ["Hf", 1.75, 5.55, 6.77], ["Hf", 5.22, 1.35, 5.7], ["Hf", 9.38, 10.59, 2.85], ["Hf", 11.7, 8.75, 12.64], ["Hf", 7.3, 8.66, 7.05], ["Hf", 2.15, 3.48, 4.24], ["Hf", 2.48, 10.37, 6.01], ["Hf", 10.12, 1.46, 5.61]]}, "run_times": ["melting and quenching, on the learned potential PET-MAD-XS, 3 runs (140 atoms): 781 to 811 s each on 4 vCPUs (AMD EPYC).", "relaxations with the learned potential PET-MAD, and not DFT, 4 runs (140 to 192 atoms): 16 to 33 s each on 4 vCPUs (AMD EPYC).", "PBEsol relaxation, in VASP, 6 runs (140 to 192 atoms): 447 to 3,523 s each on 32 vCPUs (AMD EPYC).", "r²SCAN single point with optical matrix elements, in VASP, 6 runs (140 to 192 atoms): 1,043 to 2,526 s each on 32 vCPUs (AMD EPYC, Intel Xeon).", "PBEsol single point with optical matrix elements, in VASP, 6 runs (140 to 192 atoms): 999 to 1,626 s each on 32 vCPUs (AMD EPYC, Intel Xeon).", "LDA single point with optical matrix elements, in VASP, 6 runs (140 to 192 atoms): 672 to 2,306 s each on 32 vCPUs (AMD EPYC)."]}